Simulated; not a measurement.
{"formula": "Si2ON2", "space_group": "Cmc2_1", "property": "elastic stiffness", "method": {"name": "r²SCAN, from the stresses under strains of about 1% with the atoms relaxed, at 0 K", "program": "dft", "known_error": "In our tests of r²SCAN on semiconductors and insulators without moments, the bulk modulus was typically 6% from the measured one (167 crystals), and the shear modulus 4%, mostly too high (57)."}, "notes": ["The constants are the independent ones, in Voigt's notation, with x along a and y in the plane of a and b.", "The first three moduli are a polycrystal's, as Hill's means of Reuss's and Voigt's bounds, and they give the sound speeds and the Debye temperature. The hydrostatic bulk modulus is a single crystal's, in the limit of zero pressure. The minimum conductivity is Cahill's estimate of what vibrations alone would carry in the same solid fully disordered, at high temperature, and isn't the crystal's.", "An elastically stable crystal can still have unstable vibrations.", "The remaining notes are on the crystal's structure and ground state.", "The gap in r²SCAN is typically 20 to 30% too narrow, by our tests."], "structure": {"cell": {"a": 8.885, "b": 5.502, "c": 4.856}, "sites": [["Si", "8b", 0.1768, 0.1506, 0], ["O", "4a", 0, 0.2108, 0.0513], ["N", "8b", 0.2183, 0.1241, 0.6552]], "relaxed_in": "r²SCAN", "starting_structure": "a measured one from the Crystallography Open Database"}, "values": {"bulk_modulus_GPa": 136, "shear_modulus_GPa": 102, "young_modulus_GPa": 244, "poisson_ratio": 0.2, "elastically_stable": true, "elastic_constants_GPa": {"C11": 324, "C12": 79.1, "C13": 51.5, "C22": 247, "C23": 30.9, "C33": 338, "C44": 144, "C55": 63.9, "C66": 79.4}, "density_g_per_cm3": 2.8, "hydrostatic_bulk_modulus_GPa": 134, "bulk_modulus_bounds_GPa": [134, 137], "shear_modulus_bounds_GPa": [96.3, 107], "universal_anisotropy_index": 0.6, "bulk_over_shear_modulus": 1.33, "young_moduli_along_x_y_z_GPa": [294, 227, 328], "linear_compressibilities_along_x_y_z_per_TPa": [1.94, 3.13, 2.38], "longitudinal_sound_speed_km_per_s": 9.84, "transverse_sound_speed_km_per_s": 6.03, "mean_sound_speed_km_per_s": 6.65, "debye_temperature_K": 868, "minimum_lattice_thermal_conductivity_W_per_m_K": 2.3}, "measured": ["The measured isotropic shear modulus is 90.6 GPa, by ultrasonic pulse-echo, on a polycrystal sintered with 5% MgO (Glandus and Boch, Silicates Industriels, 1980).", "The measured isotropic Young's modulus is 216.5 GPa, by ultrasonic pulse-echo, on a polycrystal sintered with 5% MgO (Glandus and Boch, Silicates Industriels, 1980).", "The measured isotropic Poisson's ratio is 0.2, by ultrasonic pulse-echo, on a polycrystal sintered with 5% MgO (Glandus and Boch, Silicates Industriels, 1980).", "The measured hardness is 19 GPa, a Vickers hardness (quoted by Zhao et al., arXiv:2305.19991, 2023).", "Crystals usually soften as they warm, so a modulus that is measured at room temperature tends to lie below the true one at 0 K.", "A hardness depends on the load, and on the sample's defects and grain size.", "Measured: Poisson's ratio 0.2 (ceramic, hot-pressed).", "Measured: Poisson's ratio 0.2 (ceramic, hot pressed with 5 wt% MgO, 99% dense).", "Measured: Young's modulus 220 GPa (ceramic, hot-pressed).", "Measured: density 2.81 g/cm³ (orthorhombic, theoretical density).", "Measured: density 2.84 g/cm³ (sinoite, calculated density).", "Measured: density 2.8 g/cm³ (theoretical (fully dense) density).", "Measured: shear modulus 92 GPa (ceramic, hot-pressed)."], "ground_state": {"method": "r²SCAN", "program": "dft", "energy_above_hull_meV_per_atom": 0, "magnetic_order": "none"}, "run_times": {"this_property": ["r²SCAN relaxation in a fixed cell for the elastic constants, 6 runs (10 atoms, 160 k-points): from 20 s to 27 s (both of those: 6 steps) on 16 vCPUs, summing to 2.4 min.", "r²SCAN relaxation in a fixed cell for the elastic constants (10 atoms, 160 k-points, 1 step): 14 s on 4 vCPUs (Intel Xeon).", "Together these used 40 vCPU-minutes."]}}